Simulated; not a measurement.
{"formula": "LaGa3Ge", "space_group": "Cmcm", "property": "plasma frequency and Fermi velocity", "method": {"name": "r²SCAN", "program": "The DFT code and BoltzTraP2 26.3.1", "known_error": "In our tests on 28 metals, its plasma frequencies missed the measured ones by 13% in the median and were mostly too high, most of all in the magnets Fe and FeSn, at 1.7 and 2.6 times the measured."}, "notes": ["BoltzTraP2 interpolated the bands from 1141 irreducible k-points. The sums over the Fermi surface are at 300 K, without spin–orbit coupling. The plasma frequency is Drude's, unscreened. All electrons are taken to have one mean free path λ, which isn't calculated. Correlations that make electrons heavier are left out."], "structure": {"cell": {"a": 6.688, "b": 9.604, "c": 6.519}, "sites": [["La", "4c", 0, 0.2337, 0.25], ["Ga", "4c", 0, 0.6306, 0.25], ["Ga", "8e", 0.2677, 0, 0], ["Ge", "4c", 0, 0.889, 0.25]], "relaxed_in": "r²SCAN", "starting_structure": "a calculated one from the Alexandria database"}, "values": {"plasma_frequency_eV": 5.61, "rms_fermi_velocity_1e5_m_per_s": 8.53, "resistivity_times_mean_free_path_1e-16_ohm_m2": 13.9, "lowest_plasma_frequency_eV": 3.35, "highest_plasma_frequency_eV": 6.47, "resistivity_times_mean_free_path_along_best_axis_1e-16_ohm_m2": 10.7, "resistivity_times_mean_free_path_along_worst_axis_1e-16_ohm_m2": 32.3}, "ground_state": {"method": "r²SCAN", "program": "dft", "energy_above_hull_meV_per_atom": 84, "magnetic_order": "none"}, "notes_on_the_results": {"notes": ["The plasma frequency is 6.47 eV along c, 6.43 along a and 3.35 along b, with a root mean square of 5.61. On their own k-mesh, these sums have 0.35 states per eV and atom at the Fermi level.", "The resistivity times λ is 10.7 × 10⁻¹⁶ Ω m² along a, 10.9 along c and 32.3 along b, with a harmonic mean of 13.9."]}, "run_times": {"this_property": ["r²SCAN single point with band energies, 7 runs (10 atoms, 192 k-points): from 11 s (bands at 179 k-points) to 51 s (bands at 1,141 k-points) on 16 vCPUs (Intel Xeon), summing to 3.0 min.", "BoltzTraP2, band interpolation and Boltzmann transport, 4 runs (10 atoms, 7 bands): from 5 s (76 irreducible k-points) to 11 s (1,141 irreducible k-points) on 4 vCPUs (AMD EPYC), summing to 28 s.", "Together these used 49 vCPU-minutes."]}}